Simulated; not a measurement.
{"formula": "CaPt5Ge2", "space_group": "Immm", "property": "plasma frequency and Fermi velocity", "method": {"name": "r²SCAN", "program": "The DFT code and BoltzTraP2 26.3.1", "known_error": "In our tests on 28 metals, its plasma frequencies missed the measured ones by 13% in the median and were mostly too high, most of all in the magnets Fe and FeSn, at 1.7 and 2.6 times the measured."}, "notes": ["BoltzTraP2 interpolated the bands from 645 irreducible k-points. The sums over the Fermi surface are at 300 K, without spin–orbit coupling. The plasma frequency is Drude's, unscreened. All electrons are taken to have one mean free path λ, which isn't calculated. Correlations that make electrons heavier are left out."], "structure": {"cell": {"a": 3.911, "b": 7.189, "c": 9.824}, "sites": [["Ca", "2a", 0, 0, 0], ["Pt", "2d", 0.5, 0, 0.5], ["Pt", "8l", 0, 0.1978, 0.3551], ["Ge", "4j", 0.5, 0, 0.2486]], "relaxed_in": "r²SCAN", "starting_structure": "a calculated one from the Open Quantum Materials Database"}, "values": {"plasma_frequency_eV": 3.83, "rms_fermi_velocity_1e5_m_per_s": 5.59, "resistivity_times_mean_free_path_1e-16_ohm_m2": 19.7, "lowest_plasma_frequency_eV": 3.16, "highest_plasma_frequency_eV": 4.85, "resistivity_times_mean_free_path_along_best_axis_1e-16_ohm_m2": 12.1, "resistivity_times_mean_free_path_along_worst_axis_1e-16_ohm_m2": 28.9}, "ground_state": {"method": "r²SCAN", "program": "dft", "energy_above_hull_meV_per_atom": 13, "magnetic_order": "none"}, "notes_on_the_results": {"notes": ["The plasma frequency is 4.85 eV along b, 3.26 along c and 3.16 along a, with a root mean square of 3.83. On their own k-mesh, these sums have 0.31 states per eV and atom at the Fermi level.", "The resistivity times λ is 12.1 × 10⁻¹⁶ Ω m² along b, 28.6 along c and 28.9 along a, with a harmonic mean of 19.7."]}, "run_times": {"this_property": ["r²SCAN single point with band energies (8 atoms, 320 k-points, bands at 98 k-points): 23 s on 4 vCPUs (AMD EPYC).", "r²SCAN single point with band energies, 4 runs (8 atoms, 320 k-points): from 12 s (bands at 320 k-points) to 14 s (bands at 645 k-points) on 16 vCPUs (AMD EPYC), summing to 52 s.", "BoltzTraP2, band interpolation and Boltzmann transport, 3 runs (8 atoms, 5 bands): from 7 s (98 irreducible k-points) to 10 s (645 irreducible k-points) on 4 vCPUs (AMD EPYC), summing to 24 s.", "Together these used 17 vCPU-minutes."]}}